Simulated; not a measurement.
{"series": "the passivants of one O vacancy (at O130, a vacancy of O) in a stack of amorphous SiO₂ on amorphous InGaZnO₄ (model 2), by the passivant", "what_changes": "the passivant", "about": "These values are gathered from the members' own records, and the series may have further members that aren't given here. A pair of members is compared in the methods that have both. The methods disagree on it if two put it in opposite orders, each by more than any stated margin, and it's otherwise too close to tell if one is within that margin. Signs are counted likewise. A percentage is null where the mean size is within the margin. Agreement between methods doesn't show that they're right.", "quantities": [{"quantity": "the binding energy against the free atoms or radicals, in eV, with the Fermi level at mid-gap in amorphous InGaZnO₄", "methods_and_checks": ["Plane-wave PAW DFT, with waves that fade out about a cutoff of 510 eV and end at 561, the one k-point (¼, ¼, ¼) and 0.01 eV of Gaussian smearing. The meta-GGA r²SCAN and the screened hybrid HSE06 each relaxed all the atoms, at a fixed lattice. The learned potential PET-MAD proposed the forms. Each defect is in its lowest held charge, and a group such as OH is whole unless a note says otherwise. A layer's band edges are calculated apart, in the same functional on a k-mesh, and lined up by the potential at its inner atoms. They are the bulk material's, and lack a thin layer's confinement, though a monolayer's are those of the lone sheet. A crystal's have r²SCAN's shift from spin–orbit coupling, which nothing else has, and a glass's lie in the tails of its bands. Against 10 measured activation energies of H₂'s reaction with dangling bonds and of the H's loss, with zero-point terms, HSE06 was 0.35 eV off on average (16% of their size). That missed our marks, but beat predicting no change between like cases. The others' mean misses were: HISS 0.36 eV (17%), r²SCAN 0.39 eV (18%). At the Si and Ge of a channel, its barriers counted from H₂ in the gas were on average 0.33 eV too low (21%), and its energies to free an H atom 0.48 eV too high (18%). Some of the measured barriers count from H₂ dissolved in the oxide, which could move that first error by 0.1 eV (6%) either way. Those are all in Si, SiGe, SiC or SiO₂, and no other material's, passivant's or step's energy was checked. r²SCAN's anharmonic X–H stretches were on average 2.6% from 12 measured ones, some of them on free surfaces. That failed our check, as it did no better between like cases than predicting no change. Against 10 measured levels of dangling bonds at Si and SiC under SiO₂, HSE06 was 0.58 eV off on average (28% of the gap). That failed our check, as it did no better between like cases than predicting no change. On Si its +1/0 levels were on average 0.31 eV too low (28%), and its 0/−1 levels 0.13 eV too high (12%). On SiC those of a C adatom over a second-layer C, which may not be the measured centre, were 2.01 eV too high (62%). Against 46 measured levels of main-group defects in bulk crystals, placed in the middle of such stacks' channels, HSE06 gave a value for 43, and was 0.13 eV off on average (7% of the gap). That missed our marks, but beat predicting no change between like cases. Against 24 measured levels of transition metals placed likewise, HSE06 was 0.18 eV off on average (13% of the gap). That passed our check. Against 9 measured levels in insulators, which are less surely assigned, HSE06 gave a value for 7, and was 0.54 eV off on average (8% of the insulator's calculated gap), mostly too low. That missed our marks, but beat predicting no change between like cases. Against 36 measured valence offsets at insulators, HSE06 was 0.73 eV off on average (36% of their size), mostly too low. That missed our marks, but beat predicting no change between like cases. HSE06's isotropic hyperfine couplings were a median of 22% from 9 measured ones. That missed our marks, but beat predicting no change between like cases. For amorphous SiO₂ on amorphous InGaZnO₄ (model 2), the HSE06 barrier for holes from amorphous InGaZnO₄ into amorphous SiO₂, as a mean over its interfaces, is 0.48 eV (30%) under one laboratory's measurement."], "members": [{"member": "2 F", "note": "At mid-gap HSE06 has the charge +2 when bare, and 0 with the passivant.", "HSE06": 9.84, "HISS": 10.14, "r²SCAN": 10.95}, {"member": "2 H", "note": "At mid-gap HSE06 has the charge +2 when bare, and +4 with the passivant. In HSE06's charge +4 the passivant has left the vacancy's neighbours, and bonds only to O205 and O203. That charge's energies and levels are those of the open vacancy with the passivant beside it. In HSE06's charge +2 the passivant has left the vacancy's neighbours, and bonds only to O118 and O216. That charge's energies and levels are those of the open vacancy with the passivant beside it. With the passivant: In HSE06 these atoms have left their sites in the clean stack, by up to 1.7 Å: in charge +4, O91 and O203. The energies and levels of such a charge include that rearrangement.", "HSE06": 4.9, "HISS": 5.08, "r²SCAN": 5.47}, {"member": "Cl", "note": "At mid-gap HSE06 has the charge +2 when bare, and +1 with the passivant.", "HSE06": 2.54, "HISS": 2.63, "r²SCAN": 3.13}, {"member": "F", "note": "At mid-gap HSE06 has the charge +2 when bare, and +1 with the passivant.", "HSE06": 5.31, "HISS": 5.61, "r²SCAN": 5.93}, {"member": "H", "note": "At mid-gap HSE06 has the charge +2 when bare, and +3 with the passivant. In HSE06's charge +3 the passivant has left the vacancy's neighbours, and bonds only to O203. That charge's energies and levels are those of the open vacancy with the passivant beside it. Bare: In r²SCAN charge 0 lies 0.24 eV lower, by its relaxation alone, once the defect has moved to a site nearby, which isn't counted here.", "HSE06": 3.34, "HISS": 3.43, "r²SCAN": 3.13}, {"member": "H and F", "note": "At mid-gap HSE06 has the charge +2 when bare, and 0 with the passivant.", "HSE06": 7.26, "HISS": 7.47, "r²SCAN": 8.21}, {"member": "H and OH", "note": "At mid-gap HSE06 has the charge +2 when bare, and 0 with the passivant.", "HSE06": 6.23, "HISS": 6.4, "r²SCAN": 7.1}, {"member": "N", "note": "At mid-gap HSE06 has the charge +2 when bare, and 0 with the passivant. With the passivant: In charge +1 the atoms ended in different forms in HSE06 and r²SCAN, so part of their difference is one of structure. ", "HSE06": 3.86, "HISS": 3.92, "r²SCAN": 4.65}, {"member": "NH", "note": "At mid-gap HSE06 has the charge +2 when bare, and 0 with the passivant. ", "HSE06": 5.17, "HISS": 5.31, "r²SCAN": 5.94}, {"member": "S", "note": "At mid-gap HSE06 has the charge +2 when bare, and 0 with the passivant. ", "HSE06": 2.86, "HISS": 2.82, "r²SCAN": 3.72}], "agreement": {"margin": 0.05, "all methods": {"on_each_member's_sign": {"agree": 10, "disagree": 0}, "on_each_pair's_order": {"agree": 42, "disagree": 1, "too_close_to_tell": 2}}, "HISS against HSE06": {"on_each_member's_sign": {"agree": 10, "disagree": 0}, "on_each_pair's_order": {"agree": 45, "disagree": 0}, "mean_difference": 0.15, "mean_absolute_difference_as_percent_of_the_mean_size": 3.1, "mean_absolute_difference_in_changes_between_members_as_percent_of_their_mean_size": 4.9}, "r²SCAN against HSE06": {"on_each_member's_sign": {"agree": 10, "disagree": 0}, "on_each_pair's_order": {"agree": 42, "disagree": 1, "too_close_to_tell": 2}, "mean_difference": 0.692, "mean_absolute_difference_as_percent_of_the_mean_size": 14.3, "mean_absolute_difference_in_changes_between_members_as_percent_of_their_mean_size": 14.4}}}, {"quantity": "the energy that passivation takes up, in eV, with atoms exchanged with their elements and the Fermi level at mid-gap in amorphous InGaZnO₄", "methods_and_checks": ["Plane-wave PAW DFT, with waves that fade out about a cutoff of 510 eV and end at 561, the one k-point (¼, ¼, ¼) and 0.01 eV of Gaussian smearing. The meta-GGA r²SCAN and the screened hybrid HSE06 each relaxed all the atoms, at a fixed lattice. The learned potential PET-MAD proposed the forms. Each defect is in its lowest held charge, and a group such as OH is whole unless a note says otherwise. A layer's band edges are calculated apart, in the same functional on a k-mesh, and lined up by the potential at its inner atoms. They are the bulk material's, and lack a thin layer's confinement, though a monolayer's are those of the lone sheet. A crystal's have r²SCAN's shift from spin–orbit coupling, which nothing else has, and a glass's lie in the tails of its bands. Against 10 measured activation energies of H₂'s reaction with dangling bonds and of the H's loss, with zero-point terms, HSE06 was 0.35 eV off on average (16% of their size). That missed our marks, but beat predicting no change between like cases. The others' mean misses were: HISS 0.36 eV (17%), r²SCAN 0.39 eV (18%). At the Si and Ge of a channel, its barriers counted from H₂ in the gas were on average 0.33 eV too low (21%), and its energies to free an H atom 0.48 eV too high (18%). Some of the measured barriers count from H₂ dissolved in the oxide, which could move that first error by 0.1 eV (6%) either way. Those are all in Si, SiGe, SiC or SiO₂, and no other material's, passivant's or step's energy was checked. r²SCAN's anharmonic X–H stretches were on average 2.6% from 12 measured ones, some of them on free surfaces. That failed our check, as it did no better between like cases than predicting no change. Against 10 measured levels of dangling bonds at Si and SiC under SiO₂, HSE06 was 0.58 eV off on average (28% of the gap). That failed our check, as it did no better between like cases than predicting no change. On Si its +1/0 levels were on average 0.31 eV too low (28%), and its 0/−1 levels 0.13 eV too high (12%). On SiC those of a C adatom over a second-layer C, which may not be the measured centre, were 2.01 eV too high (62%). Against 46 measured levels of main-group defects in bulk crystals, placed in the middle of such stacks' channels, HSE06 gave a value for 43, and was 0.13 eV off on average (7% of the gap). That missed our marks, but beat predicting no change between like cases. Against 24 measured levels of transition metals placed likewise, HSE06 was 0.18 eV off on average (13% of the gap). That passed our check. Against 9 measured levels in insulators, which are less surely assigned, HSE06 gave a value for 7, and was 0.54 eV off on average (8% of the insulator's calculated gap), mostly too low. That missed our marks, but beat predicting no change between like cases. Against 36 measured valence offsets at insulators, HSE06 was 0.73 eV off on average (36% of their size), mostly too low. That missed our marks, but beat predicting no change between like cases. HSE06's isotropic hyperfine couplings were a median of 22% from 9 measured ones. That missed our marks, but beat predicting no change between like cases. For amorphous SiO₂ on amorphous InGaZnO₄ (model 2), the HSE06 barrier for holes from amorphous InGaZnO₄ into amorphous SiO₂, as a mean over its interfaces, is 0.48 eV (30%) under one laboratory's measurement."], "members": [{"member": "2 F", "note": "At mid-gap HSE06 has the charge +2 when bare, and 0 with the passivant.", "HSE06": -8.29, "HISS": -8.85, "r²SCAN": -9.24}, {"member": "2 H", "note": "At mid-gap HSE06 has the charge +2 when bare, and +4 with the passivant. In HSE06's charge +4 the passivant has left the vacancy's neighbours, and bonds only to O205 and O203. That charge's energies and levels are those of the open vacancy with the passivant beside it. In HSE06's charge +2 the passivant has left the vacancy's neighbours, and bonds only to O118 and O216. That charge's energies and levels are those of the open vacancy with the passivant beside it. With the passivant: In HSE06 these atoms have left their sites in the clean stack, by up to 1.7 Å: in charge +4, O91 and O203. The energies and levels of such a charge include that rearrangement.", "HSE06": -0.37, "HISS": -0.56, "r²SCAN": -0.8}, {"member": "Cl", "note": "At mid-gap HSE06 has the charge +2 when bare, and +1 with the passivant.", "HSE06": -1.24, "HISS": -1.42, "r²SCAN": -1.83}, {"member": "F", "note": "At mid-gap HSE06 has the charge +2 when bare, and +1 with the passivant.", "HSE06": -4.54, "HISS": -4.96, "r²SCAN": -5.07}, {"member": "H", "note": "At mid-gap HSE06 has the charge +2 when bare, and +3 with the passivant. In HSE06's charge +3 the passivant has left the vacancy's neighbours, and bonds only to O203. That charge's energies and levels are those of the open vacancy with the passivant beside it. Bare: In r²SCAN charge 0 lies 0.24 eV lower, by its relaxation alone, once the defect has moved to a site nearby, which isn't counted here.", "HSE06": -1.08, "HISS": -1.17, "r²SCAN": -0.8}, {"member": "H and F", "note": "At mid-gap HSE06 has the charge +2 when bare, and 0 with the passivant.", "HSE06": -4.22, "HISS": -4.56, "r²SCAN": -5.02}, {"member": "H and OH", "note": "At mid-gap HSE06 has the charge +2 when bare, and 0 with the passivant.", "HSE06": -3.57, "HISS": -3.91, "r²SCAN": -4.32}, {"member": "N", "note": "At mid-gap HSE06 has the charge +2 when bare, and 0 with the passivant. With the passivant: In charge +1 the atoms ended in different forms in HSE06 and r²SCAN, so part of their difference is one of structure. ", "HSE06": 1.04, "HISS": 0.77, "r²SCAN": 0.14}, {"member": "NH", "note": "At mid-gap HSE06 has the charge +2 when bare, and 0 with the passivant. ", "HSE06": -1.7, "HISS": -2.0, "r²SCAN": -2.48}, {"member": "S", "note": "At mid-gap HSE06 has the charge +2 when bare, and 0 with the passivant. ", "HSE06": -0.02, "HISS": -0.13, "r²SCAN": -0.78}], "agreement": {"margin": 0.05, "all methods": {"on_each_member's_sign": {"agree": 9, "disagree": 0, "too_close_to_tell": 1}, "on_each_pair's_order": {"agree": 41, "disagree": 0, "too_close_to_tell": 4}}, "HISS against HSE06": {"on_each_member's_sign": {"agree": 9, "disagree": 0, "too_close_to_tell": 1}, "on_each_pair's_order": {"agree": 45, "disagree": 0}, "mean_difference": -0.28, "mean_absolute_difference_as_percent_of_the_mean_size": 10.7, "mean_absolute_difference_in_changes_between_members_as_percent_of_their_mean_size": 5.4}, "r²SCAN against HSE06": {"on_each_member's_sign": {"agree": 9, "disagree": 0, "too_close_to_tell": 1}, "on_each_pair's_order": {"agree": 41, "disagree": 0, "too_close_to_tell": 4}, "mean_difference": -0.621, "mean_absolute_difference_as_percent_of_the_mean_size": 26.0, "mean_absolute_difference_in_changes_between_members_as_percent_of_their_mean_size": 11.4}}}, {"quantity": "the level +1/0 with the passivant, in eV over the valence edge of amorphous InGaZnO₄", "methods_and_checks": ["Plane-wave PAW DFT, with waves that fade out about a cutoff of 510 eV and end at 561, the one k-point (¼, ¼, ¼) and 0.01 eV of Gaussian smearing. The meta-GGA r²SCAN and the screened hybrid HSE06 each relaxed all the atoms, at a fixed lattice. The learned potential PET-MAD proposed the forms. Each defect is in its lowest held charge, and a group such as OH is whole unless a note says otherwise. A layer's band edges are calculated apart, in the same functional on a k-mesh, and lined up by the potential at its inner atoms. They are the bulk material's, and lack a thin layer's confinement, though a monolayer's are those of the lone sheet. A crystal's have r²SCAN's shift from spin–orbit coupling, which nothing else has, and a glass's lie in the tails of its bands. Against 10 measured activation energies of H₂'s reaction with dangling bonds and of the H's loss, with zero-point terms, HSE06 was 0.35 eV off on average (16% of their size). That missed our marks, but beat predicting no change between like cases. The others' mean misses were: HISS 0.36 eV (17%), r²SCAN 0.39 eV (18%). At the Si and Ge of a channel, its barriers counted from H₂ in the gas were on average 0.33 eV too low (21%), and its energies to free an H atom 0.48 eV too high (18%). Some of the measured barriers count from H₂ dissolved in the oxide, which could move that first error by 0.1 eV (6%) either way. Those are all in Si, SiGe, SiC or SiO₂, and no other material's, passivant's or step's energy was checked. r²SCAN's anharmonic X–H stretches were on average 2.6% from 12 measured ones, some of them on free surfaces. That failed our check, as it did no better between like cases than predicting no change. Against 10 measured levels of dangling bonds at Si and SiC under SiO₂, HSE06 was 0.58 eV off on average (28% of the gap). That failed our check, as it did no better between like cases than predicting no change. On Si its +1/0 levels were on average 0.31 eV too low (28%), and its 0/−1 levels 0.13 eV too high (12%). On SiC those of a C adatom over a second-layer C, which may not be the measured centre, were 2.01 eV too high (62%). Against 46 measured levels of main-group defects in bulk crystals, placed in the middle of such stacks' channels, HSE06 gave a value for 43, and was 0.13 eV off on average (7% of the gap). That missed our marks, but beat predicting no change between like cases. Against 24 measured levels of transition metals placed likewise, HSE06 was 0.18 eV off on average (13% of the gap). That passed our check. Against 9 measured levels in insulators, which are less surely assigned, HSE06 gave a value for 7, and was 0.54 eV off on average (8% of the insulator's calculated gap), mostly too low. That missed our marks, but beat predicting no change between like cases. Against 36 measured valence offsets at insulators, HSE06 was 0.73 eV off on average (36% of their size), mostly too low. That missed our marks, but beat predicting no change between like cases. HSE06's isotropic hyperfine couplings were a median of 22% from 9 measured ones. That missed our marks, but beat predicting no change between like cases. For amorphous SiO₂ on amorphous InGaZnO₄ (model 2), the HSE06 barrier for holes from amorphous InGaZnO₄ into amorphous SiO₂, as a mean over its interfaces, is 0.48 eV (30%) under one laboratory's measurement."], "members": [{"member": "Cl", "HSE06": 3.75, "HISS": 4.3, "TASK": 2.91, "r²SCAN": 2.81}, {"member": "F", "HSE06": 3.66, "HISS": 4.29, "TASK": 2.74, "r²SCAN": 2.75}, {"member": "H", "note": "In HSE06's charge +3 the passivant has left the vacancy's neighbours, and bonds only to O203. That charge's energies and levels are those of the open vacancy with the passivant beside it. Bare: In r²SCAN charge 0 lies 0.24 eV lower, by its relaxation alone, once the defect has moved to a site nearby, which isn't counted here.", "HSE06": 3.19, "HISS": 3.74, "TASK": 2.38, "r²SCAN": 2.33}, {"member": "N", "note": "With the passivant: In charge +1 the atoms ended in different forms in HSE06 and r²SCAN, so part of their difference is one of structure. ", "HSE06": 0.25, "HISS": 0.72, "TASK": -0.39, "r²SCAN": -1.21}, {"member": "S", "HSE06": 0.63, "HISS": 1.11, "TASK": -0.26}], "agreement": {"margin": 0.05, "HISS against HSE06": {"on_each_member's_sign": {"agree": 5, "disagree": 0}, "on_each_pair's_order": {"agree": 9, "disagree": 0, "too_close_to_tell": 1}, "mean_difference": 0.536, "mean_absolute_difference_as_percent_of_the_mean_size": 23.3, "mean_absolute_difference_in_changes_between_members_as_percent_of_their_mean_size": 3.9}, "TASK against HSE06": {"on_each_member's_sign": {"agree": 3, "disagree": 2}, "on_each_pair's_order": {"agree": 10, "disagree": 0}, "mean_difference": -0.82, "mean_absolute_difference_as_percent_of_the_mean_size": 35.7, "mean_absolute_difference_in_changes_between_members_as_percent_of_their_mean_size": 6.4}, "r²SCAN against HSE06": {"on_each_member's_sign": {"agree": 3, "disagree": 1}, "on_each_pair's_order": {"agree": 6, "disagree": 0}, "mean_difference": -1.04, "mean_absolute_difference_as_percent_of_the_mean_size": 38.4, "mean_absolute_difference_in_changes_between_members_as_percent_of_their_mean_size": 16.7}}}]}